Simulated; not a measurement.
{"formula": "NaSbSe2", "space_group": "C2/c", "property": "electric field gradients and quadrupole couplings", "method": {"name": "r²SCAN+rVV10", "program": "dft", "known_error": "In our tests on 74 crystals, 83 quadrupole couplings of various elements lay typically 10% from the measured ones, and within 25% four times in five, though small ones can be far off."}, "notes": ["The gradients are for atoms at rest. Vzz is the tensor's principal value of largest size. A coupling is the size of eQVzz/h, for the isotope's tabulated quadrupole moment Q (Stone, IAEA, INDC(NDS)-0833, 2021).", "Spin–orbit coupling is left out, which can move the gradients at and beside Sb. In our tests it moved some heavy elements' by next to nothing, and Bi's in Bi₂Se₃ by over half.", "The remaining notes are on the crystal's structure and ground state.", "Without spin–orbit coupling, a narrow gap in r²SCAN+rVV10 of a compound of Sb, Te, Hg or Tl can be too wide as well as too narrow."], "caution": "Some of these results are doubtful; see the notes after them.", "structure": {"cell": {"a": 8.36, "b": 8.52, "c": 7.147, "beta": 123.85}, "sites": [["Na", "4e", 0, 0.136, 0.25], ["Sb", "4e", 0, 0.6003, 0.25], ["Se", "8f", 0.2311, 0.4018, 0.2384]], "relaxed_in": "r²SCAN+rVV10", "starting_structure": "a calculated one from the Alexandria database"}, "values": {"sites": {"Na": {"Vzz_1e21_V_per_m2": 0.48, "asymmetry": 0.12, "isotope": "23Na", "quadrupole_coupling_size_MHz": 1.21, "highest_NQR_line_MHz": 0.605}, "Sb": {"Vzz_1e21_V_per_m2": -17.4, "asymmetry": 0.85, "Vzz_axis": "along b", "isotope": "121Sb", "quadrupole_coupling_size_MHz": 229, "highest_NQR_line_MHz": 62.0}, "Se": {"Vzz_1e21_V_per_m2": 26.4, "asymmetry": 0.92}}}, "ground_state": {"method": "r²SCAN+rVV10", "program": "dft", "energy_above_hull_meV_per_atom": 0, "magnetic_order": "none"}, "notes_on_the_results": {"notes": ["By Löwdin's projections, Sb's p orbital along the axis of Vzz holds 0.95 electrons, and the two across it 0.79 each on average. These counts move charge from anions to cations, so they compare only between sites with like neighbours, and to about 0.03 electron. In our tests an imbalance of under 0.2 electron followed the gradient poorly.", "Where the asymmetry is near 1, Vzz's sign and axis say little.", "The remaining notes are on the crystal's structure and ground state.", "Learned potentials relaxed some other structures of this formula and put them higher, and DFT didn't calculate them, so one may still be lower."]}, "run_times": {"this_property": ["r²SCAN+rVV10 single point with electric field gradients (8 atoms, 200 k-points): 23 s on 4 vCPUs (Intel Xeon).", "r²SCAN+rVV10 single point (8 atoms, 200 k-points): 37 s on 4 vCPUs (Intel Xeon).", "Together these used 4.0 vCPU-minutes."]}}